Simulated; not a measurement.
{"formula": "AgMo3O6(PO4)2", "space_group": "P2_1/m", "property": "band gap and magnetic moments under pressure", "method": {"name": "r²SCAN+U (U = 2.7 eV on Mo), from cells of slightly less and more volume with the shape and atoms relaxed, at 0 K", "program": "dft", "known_error": "In our tests of r²SCAN on nine mostly stiff crystals without moments, the gap's dE/d ln V was on average 1.0 eV from the measured one and its dE/dP 7 meV per GPa, though a soft crystal's error per GPa can be many times that, and those tests say nothing of a magnet's slopes."}, "notes": ["The remaining notes are on the crystal's structure and ground state.", "The gap in r²SCAN+U may be too narrow, but a U on Mo or W can also open a gap in a crystal that is really a metal.", "r²SCAN+U can choose the wrong magnetic order, or give one to a crystal that really has none.", "A U can give moments to a compound with one d electron that really has none, as it does the metal SrVO₃, and VO₂, whose ions really pair."], "caution": "The crystal's structure or ground state is in some doubt; see the notes after the results.", "values": {"gap_slope_with_pressure_meV_per_GPa": -21.0, "gap_slope_with_log_volume_eV": 1.21, "least_direct_gap_slope_with_log_volume_eV": 1.2, "log_moment_slope_with_log_volume": 0.08, "hydrostatic_bulk_modulus_GPa": 57.5}, "structure": {"cell": {"a": 8.147, "b": 6.404, "c": 10.541, "beta": 110.93}, "sites": [["Ag", "2e", -0.016, 0.25, 0.2333], ["Mo", "2e", 0.3292, 0.25, 0.8765], ["Mo", "2e", 0.7485, 0.25, 0.5059], ["Mo", "2e", 0.7647, 0.25, 0.8289], ["P", "2e", 0.3435, 0.25, 0.5607], ["P", "2e", 0.3775, 0.25, 0.1999], ["O", "2e", 0.2747, 0.25, 0.6782], ["O", "2e", 0.4452, 0.25, 0.0814], ["O", "2e", 0.5332, 0.25, 0.3329], ["O", "2e", 0.5443, 0.25, 0.6139], ["O", "2e", 0.5696, 0.25, 0.8836], ["O", "2e", 0.8736, 0.25, 0.7022], ["O", "2e", 0.9026, 0.25, 0.4345], ["O", "2e", 0.9369, 0.25, 0.9756], ["O", "4f", 0.2079, 0.0307, 0.8709], ["O", "4f", 0.2581, 0.06, 0.1906], ["O", "4f", 0.2693, 0.0594, 0.4706]], "relaxed_in": "r²SCAN+U (U = 2.7 eV on Mo)", "starting_structure": "a measured one from the Crystallography Open Database"}, "ground_state": {"method": "r²SCAN+U", "program": "dft", "energy_above_hull_meV_per_atom": 4, "band_gap_eV": 1.76, "magnetic_order": "ferromagnetic", "kind_of_order_is_decided_in_this_method": false}, "notes_on_the_results": {"notes": ["With 2% less and more volume (steps of 0.02 in ln V), and the shape and atoms relaxed, in the same magnetic order, the pressure changes by +1.26 and −1.04 GPa, which is a bulk modulus of 57.5 GPa. Each 1% of volume changes a by 0.60%, b by 0.18% and c by 0.17%, and the angles too.", "The r²SCAN+U gap changes by −27 meV when squeezed and by +21 meV when stretched, so dE/d ln V is 1.21 eV and dE/dP is −21.0 meV per GPa.", "The least direct gap changes by −27 meV when squeezed and by +21 meV when stretched, so its dE/d ln V is 1.20 eV and its dE/dP is −20.9 meV per GPa.", "The integral of the spin density's size, which is 0.07 μB per atom, changes by −0.13% when squeezed and by +0.17% when stretched, so d ln m/d ln V is 0.08. The net moment doesn't change.", "The remaining notes are on the crystal's structure and ground state.", "The magnetic order is undecided, since the lowest states are too close to rank with confidence.", "The gap depends on the order: in r²SCAN+U and on the same k-points, another state, with opposed spins and no net moment, has a gap that is 0.16 eV wider."]}, "run_times": {"this_property": ["r²SCAN+U relaxation in a fixed cell, 9 runs (40 atoms, 72 k-points, spin-polarised): from 40 s (1 step) to 3.7 min (6 steps) on 16 vCPUs (AMD EPYC), summing to 22 min.", "r²SCAN+U single point with band energies, 3 runs (40 atoms, 72 k-points, spin-polarised): from 58 s to 73 s (both of those: bands at 46 k-points) on 16 vCPUs (AMD EPYC), summing to 3.3 min.", "Together these used 6.7 vCPU-hours."]}}